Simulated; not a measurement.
{"material": "amorphous SiO₂/largely crystalline HfO₂ with an oxide layer of 50% Bi and 50% Sn, at 3.6×10¹⁴ cations/cm²", "family": "thinner and thicker dipole layers between amorphous silica and largely crystalline hafnia", "design": {"dopant": "Bi", "codopant": "Sn", "share": 50, "cations": 4}, "added_cations_1e14_per_cm2": {"Bi": 1.81, "Sn": 1.81}, "method": "Learned potentials made this structure. NEP89 quenched the two films, and PET-MAD relaxed them, and then, with every mass set to 25 u, melted the middle of the stack at 5000 K, held it at 3200 K for 4.5 ps, cooled it to 1400 K in 9 ps and then to 100 K, and relaxed it. r²SCAN at 500 eV (PAW, Γ point, dipole correction) then relaxed it for up to 12 steps, towards 0.12 eV/Å. Atoms tagged 0 stayed where the potentials put them, and those tagged 2 moved as one body. The undoped stacks' and crystalline oxides' values were calculated beforehand in the DFT code, with the same PAW files. A threshold shift is the vacuum step of a blank, which is the same stack with a layer of HfO₂, less this stack's. The blank's layer has as many cations as this one. What HSE06 adds to the blank is taken from a blank with eight. No cell was tested for whether bonds still join the silica to the hafnia.", "check_against_measurements": "At this dose the method failed its check. With La, Al and Y, mean shifts from the blank were 0.165 V off, where predicting no shift gives 0.166, though the three came out in the measured order. From the stack with no layer, which wasn't the check's zero, they were 0.05 V off. The measured values were interpolated or scaled from other doses, and the other elements and quantities are unchecked at this one. No measured shift was compared for Bi. No measured shift was compared for Sn.", "limits": "There is no silicon channel, gate metal or fixed charge, and the layer was put at the interface by hand. The potentials have no explicit long-range electrostatics. PET-MAD's energies favour large dipoles more than r²SCAN's do, so it probably exaggerates differences between layers. The slab's free faces can set its gap. The melt's height is fixed by an assumed volume for each oxide, which the added thickness mostly repeats.", "note": "This is one small glass. Its step scatters from glass to glass by 0.6 to 1.2 V, depending on the layer, so only the mean of many is a prediction. A state's shares are as the DFT code divides it among the atoms, and another division would give other shares.", "zero_of_the_shifts": "The blank only adds HfO₂ to HfO₂, which should shift nothing, yet its vacuum step lies 0.21 ± 0.05 V from that of the stack with no layer, for an unknown cause. So the zero of these shifts is unsure by about that much, and those from the blank were mostly more negative than the measured ones. This layer's mean shift is negative from the blank and positive from the stack with no layer, so the calculation doesn't show which way it moves a threshold.", "threshold_shift_of_all_cells_V": {"mean": -0.192, "standard_error": 0.061, "cells": 123, "mean_from_the_stack_with_no_layer": 0.01}, "r2SCAN": {"vacuum_step_hafnia_less_silica_eV": -0.376, "slab_gap_eV": 2.324, "highest_filled_state_shares": {"O": 0.96, "Si": 0.0, "Hf": 0.04, "Sn": 0.0, "Bi": 0.0}, "lowest_empty_state_shares": {"O": 0.41, "Si": 0.05, "Hf": 0.0, "Sn": 0.0, "Bi": 0.54}, "threshold_shift_V": -1.467, "largest_force_left_eV_per_angstrom": 0.059, "dopants": {"Bi": {"effective_coordination_number": 2.54, "oxygen_bond_angstrom": 2.083, "share_of_its_oxygens_on_Si": 0.67, "share_of_its_oxygens_on_Hf": 0.33}, "Sn": {"effective_coordination_number": 4.44, "oxygen_bond_angstrom": 1.975, "share_of_its_oxygens_on_Si": 0.56, "share_of_its_oxygens_on_Hf": 0.44}}, "Si_O_Si_bridges": 40, "oxygens_on_one_Si": 16, "O_O_bonds": 0}, "structure_from_the_learned_potentials": {"cell_angstrom": [10.5, 10.5, 28.0], "elements": "O Si O Si O O O Si Si Si Si O O O O O O O Si O O O O O O O O Si Si O O O Si Si Si Si O O O O O Si O Si Si O O Si O O O Si Si Si O O Si O O O O O O O O O O Si Si O O Si O O O Hf Hf O O O O Hf Hf O O Hf O O O Hf Hf O Hf O O O O O O Hf Hf Hf O Hf Hf O O O O O O O O O Hf Hf Hf O O O O Hf Hf O O O Hf O O Hf O Hf Hf O Hf O O O O Hf O O O O O O O O Sn O Bi Bi Sn O O", "tags": "00011100100010000111001100100010110000110000111000011111110011111011111012211122112222122111112111222211121111111112222122222211112121212212222211111111111", "positions_angstrom": [[5.39, 8.342, 5.716], [2.246, 3.444, 5.8], [2.34, 6.485, 7.784], [3.923, 7.731, 10.83], [8.948, 5.367, 10.443], [8.122, 10.11, 12.566], [1.194, 2.421, 5.083], [0.856, 8.887, 6.299], [8.929, 4.122, 9.412], [4.861, 2.137, 6.415], [2.404, 6.354, 6.155], [0.125, 1.775, 7.408], [9.406, 9.966, 10.322], [1.341, 10.381, 5.861], [5.27, 7.155, 8.032], [6.27, 3.005, 6.427], [5.158, 4.375, 8.275], [3.315, 4.173, 9.95], [2.775, 1.511, 10.76], [1.134, 6.089, 17.235], [3.773, 2.955, 5.508], [7.704, 4.504, 8.31], [9.084, 7.756, 11.598], [5.181, 4.016, 11.99], [3.962, 6.274, 5.786], [1.108, 8.76, 7.896], [2.647, 7.936, 9.878], [6.443, 4.4, 7.28], [5.823, 9.786, 6.33], [7.312, 9.922, 5.741], [6.987, 0.343, 9.885], [1.628, 7.661, 5.56], [5.79, 4.425, 13.465], [4.572, 10.205, 14.921], [0.986, 2.712, 8.388], [5.941, 8.342, 8.888], [6.418, 5.698, 6.287], [5.719, 9.681, 7.959], [2.815, 10.468, 11.182], [0.251, 9.677, 12.525], [4.353, 1.982, 7.966], [0.433, 1.247, 5.904], [5.031, 0.62, 5.856], [8.786, 10.09, 6.294], [9.386, 9.332, 11.805], [5.156, 8.607, 10.277], [4.538, 6.243, 10.802], [1.553, 7.498, 8.798], [9.752, 8.802, 6.031], [9.444, 0.815, 5.442], [1.853, 4.984, 5.465], [3.924, 4.854, 11.304], [9.945, 6.525, 10.964], [5.138, 2.596, 15.997], [5.952, 10.098, 14.057], [8.326, 0.384, 15.105], [7.576, 9.859, 14.115], [4.367, 2.029, 10.342], [0.121, 3.906, 9.035], [8.699, 10.322, 7.909], [7.534, 8.346, 9.192], [7.393, 4.512, 13.197], [4.735, 0.999, 15.898], [0.289, 6.948, 9.634], [1.819, 1.823, 9.468], [2.088, 3.343, 7.399], [2.91, 5.063, 12.511], [8.154, 9.87, 9.317], [4.277, 3.182, 9.055], [8.372, 2.793, 10.171], [3.302, 0.114, 13.957], [5.295, 6.881, 6.43], [6.518, 4.151, 19.207], [7.869, 0.594, 22.913], [7.541, 9.344, 21.1], [10.336, 5.707, 18.825], [9.743, 1.68, 15.698], [0.004, 8.632, 16.544], [10.31, 0.599, 22.862], [5.012, 9.35, 20.904], [0.657, 7.515, 19.326], [7.49, 2.487, 18.567], [1.178, 4.094, 21.389], [2.618, 4.093, 22.915], [5.059, 7.598, 22.862], [9.015, 5.844, 22.489], [0.914, 0.641, 19.229], [7.869, 4.094, 22.917], [2.292, 2.344, 21.101], [5.156, 6.938, 15.684], [8.668, 7.81, 16.307], [3.391, 7.959, 12.348], [0.196, 2.462, 18.731], [8.949, 3.333, 15.275], [2.619, 0.593, 22.915], [3.048, 6.243, 15.536], [6.457, 2.713, 16.908], [4.911, 6.096, 17.405], [7.541, 2.345, 21.102], [3.763, 5.843, 22.49], [3.764, 9.342, 22.489], [6.428, 4.095, 21.39], [9.154, 1.503, 17.7], [2.13, 4.459, 16.566], [0.356, 9.313, 18.581], [2.291, 9.344, 21.1], [1.22, 4.175, 19.16], [0.377, 6.058, 12.195], [1.37, 4.402, 14.724], [9.135, 3.836, 18.77], [6.678, 0.709, 19.155], [8.782, 9.165, 18.181], [0.688, 1.278, 14.429], [3.842, 3.415, 16.521], [6.67, 5.865, 18.235], [1.178, 0.594, 21.389], [9.015, 2.344, 22.49], [10.31, 4.099, 22.859], [10.264, 2.351, 20.905], [9.761, 6.44, 15.099], [7.87, 7.594, 22.914], [1.179, 7.594, 21.387], [9.014, 9.344, 22.489], [2.619, 7.592, 22.913], [10.263, 9.353, 20.903], [10.262, 5.853, 20.904], [1.702, 6.076, 13.638], [7.118, 5.963, 16.029], [8.687, 6.433, 17.924], [6.919, 9.292, 18.575], [2.291, 5.842, 21.1], [1.901, 7.877, 16.282], [6.428, 7.594, 21.389], [4.154, 8.765, 15.57], [6.428, 0.593, 21.388], [7.901, 8.346, 14.513], [7.541, 5.843, 21.103], [10.31, 7.599, 22.86], [5.464, 3.16, 14.475], [3.764, 2.343, 22.491], [5.014, 2.35, 20.906], [5.059, 4.098, 22.862], [5.06, 0.596, 22.861], [5.012, 5.853, 20.905], [2.173, 2.387, 11.975], [0.902, 2.798, 16.851], [6.484, 7.522, 19.322], [5.27, 5.825, 14.032], [8.438, 5.094, 14.746], [1.625, 8.083, 14.254], [2.404, 2.332, 14.019], [6.925, 1.779, 11.268], [2.153, 9.446, 12.785], [6.598, 8.394, 16.824], [2.176, 9.115, 17.719]]}, "structure_after_r2SCAN": {"cell_angstrom": [10.5, 10.5, 28.0], "elements": "O Si O Si O O O Si Si Si Si O O O O O O O Si O O O O O O O O Si Si O O O Si Si Si Si O O O O O Si O Si Si O O Si O O O Si Si Si O O Si O O O O O O O O O O Si Si O O Si O O O Hf Hf O O O O Hf Hf O O Hf O O O Hf Hf O Hf O O O O O O Hf Hf Hf O Hf Hf O O O O O O O O O Hf Hf Hf O O O O Hf Hf O O O Hf O O Hf O Hf Hf O Hf O O O O Hf O O O O O O O O Sn O Bi Bi Sn O O", "tags": "00011100100010000111001100100010110000110000111000011111110011111011111012211122112222122111112111222211121111111112222122222211112121212212222211111111111", "positions_angstrom": [[5.39, 8.342, 5.716], [2.246, 3.444, 5.8], [2.34, 6.485, 7.784], [3.926, 7.755, 10.82], [9.014, 5.37, 10.486], [8.3, 10.249, 12.53], [1.194, 2.421, 5.083], [0.856, 8.887, 6.299], [8.944, 4.145, 9.426], [4.861, 2.137, 6.415], [2.404, 6.354, 6.155], [0.125, 1.775, 7.408], [9.487, 9.905, 10.272], [1.341, 10.381, 5.861], [5.27, 7.155, 8.032], [6.27, 3.005, 6.427], [5.158, 4.375, 8.275], [3.407, 4.186, 10.004], [2.83, 1.543, 10.757], [1.386, 6.314, 17.219], [3.773, 2.955, 5.508], [7.704, 4.504, 8.31], [9.164, 7.775, 11.652], [5.388, 4.125, 11.986], [3.962, 6.274, 5.786], [1.108, 8.76, 7.896], [2.669, 7.945, 9.85], [6.443, 4.4, 7.28], [5.823, 9.786, 6.33], [7.312, 9.922, 5.741], [7.051, 0.324, 9.92], [1.628, 7.661, 5.56], [6.033, 4.575, 13.445], [4.811, 10.41, 14.893], [0.986, 2.712, 8.388], [5.941, 8.342, 8.888], [6.418, 5.698, 6.287], [5.719, 9.681, 7.959], [2.882, 10.495, 11.169], [0.38, 9.706, 12.484], [4.353, 1.982, 7.966], [0.433, 1.247, 5.904], [5.031, 0.62, 5.856], [8.786, 10.09, 6.294], [9.51, 9.357, 11.79], [5.159, 8.64, 10.276], [4.595, 6.293, 10.799], [1.553, 7.498, 8.798], [9.752, 8.802, 6.031], [9.444, 0.815, 5.442], [1.853, 4.984, 5.465], [4.065, 4.882, 11.328], [10.02, 6.532, 11.016], [5.418, 2.78, 15.982], [6.197, 10.333, 14.034], [8.573, 0.685, 15.024], [7.818, 10.09, 14.12], [4.425, 2.037, 10.346], [0.121, 3.906, 9.035], [8.699, 10.322, 7.909], [7.538, 8.332, 9.184], [7.64, 4.694, 13.199], [4.966, 1.195, 15.882], [0.309, 6.948, 9.648], [1.858, 1.861, 9.471], [2.088, 3.343, 7.399], [3.066, 5.066, 12.554], [8.191, 9.841, 9.324], [4.31, 3.178, 9.069], [8.408, 2.802, 10.168], [3.557, 0.291, 13.895], [5.295, 6.881, 6.43], [6.875, 4.398, 19.198], [8.284, 0.852, 22.915], [7.956, 9.602, 21.102], [10.636, 5.951, 18.842], [10.016, 1.918, 15.701], [0.264, 8.878, 16.577], [10.725, 0.857, 22.864], [5.428, 9.608, 20.906], [0.991, 7.763, 19.316], [7.813, 2.731, 18.557], [1.594, 4.352, 21.391], [3.034, 4.351, 22.917], [5.475, 7.857, 22.864], [9.43, 6.102, 22.491], [1.263, 0.888, 19.235], [8.284, 4.352, 22.919], [2.707, 2.602, 21.103], [5.383, 7.114, 15.679], [8.935, 8.044, 16.354], [3.336, 7.957, 12.331], [0.548, 2.702, 18.728], [9.259, 3.597, 15.302], [3.034, 0.851, 22.917], [3.308, 6.458, 15.529], [6.735, 2.897, 16.903], [5.152, 6.352, 17.434], [7.956, 2.603, 21.104], [4.179, 6.101, 22.492], [4.18, 9.6, 22.49], [6.844, 4.354, 21.392], [9.489, 1.732, 17.698], [2.419, 4.678, 16.603], [0.644, 9.568, 18.609], [2.706, 9.602, 21.102], [1.577, 4.432, 19.112], [0.519, 6.12, 12.222], [1.643, 4.616, 14.75], [9.49, 4.06, 18.798], [7.042, 0.973, 19.175], [9.044, 9.392, 18.208], [0.958, 1.447, 14.436], [4.135, 3.638, 16.472], [6.924, 6.125, 18.255], [1.593, 0.852, 21.391], [9.43, 2.603, 22.492], [10.725, 4.357, 22.861], [10.679, 2.609, 20.907], [9.987, 6.668, 15.109], [8.285, 7.852, 22.916], [1.594, 7.852, 21.389], [9.43, 9.602, 22.491], [3.034, 7.851, 22.915], [10.678, 9.611, 20.905], [10.678, 6.111, 20.905], [1.934, 6.273, 13.617], [7.341, 6.171, 16.034], [8.962, 6.636, 17.934], [7.177, 9.548, 18.587], [2.706, 6.101, 21.102], [2.141, 8.088, 16.325], [6.844, 7.852, 21.391], [4.425, 8.965, 15.533], [6.843, 0.852, 21.39], [8.172, 8.6, 14.554], [7.957, 6.101, 21.105], [10.725, 7.857, 22.862], [5.752, 3.298, 14.447], [4.179, 2.601, 22.493], [5.429, 2.608, 20.908], [5.474, 4.356, 22.864], [5.475, 0.854, 22.863], [5.428, 6.111, 20.907], [2.24, 2.413, 11.973], [1.221, 3.001, 16.825], [6.833, 7.773, 19.338], [5.493, 5.966, 14.023], [8.662, 5.328, 14.744], [1.804, 8.279, 14.312], [2.627, 2.559, 13.988], [7.044, 1.753, 11.314], [2.285, 9.608, 12.852], [6.874, 8.615, 16.848], [2.454, 9.369, 17.707]]}, "run_times": ["melt and quench of 2 cells with the learned potential PET-MAD, 64 runs (155 atoms): 1,879 to 5,284 s each on 4 vCPUs (AMD EPYC, Intel Xeon).", "r²SCAN relaxation, 128 runs (155 atoms): 81 to 1,087 s each on 16 vCPUs (AMD EPYC, Intel Xeon).", "HSE06 single point, 4 runs (155 atoms): 502 to 830 s each on 16 vCPUs (AMD EPYC, Intel Xeon)."]}